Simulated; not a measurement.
{"step": "SiCl2N(C(CH3)(NCH3))(CH3)* → SiClN(C(CH3)(NCH3))(CH3)* + Cl*", "face": "MnP-type RhSi(011)", "about": "Part of a network of reactions for the thermal atomic layer deposition of RhSi on itself. The slab was cut from the crystal at rev-vdW-DF2's lattice (a = 5.570, b = 3.107, c = 6.393 Å), and is 7.0 Å thick, with its lowest 50% of atoms held and Si outermost. In rev-vdW-DF2 it had the lowest surface energy of 38 endings of 9 low-index faces that aren't polar, each in its smallest cell, at chemical potentials midway between those of the film's equilibria with its two neighbouring solids. In rev-vdW-DF2's tests of this slab with Cl, CO and an adatom, a finer k-mesh than the energies' moved an energy of adsorption by up to 0.02 eV (1.2%), and more held layers by 0.05 eV (3.8%), where the percentages are of those energies' mean size. The film is taken to be this form of the crystal, though it may grow in another, or be amorphous.", "method": "Plane-wave PAW DFT in our DFT code. rev-vdW-DF2 made the structures and vibrations, from starts that learned potentials proposed, and r²SCAN+rVV10, optB88-vdW and RPBE are single points on those structures. optB88-vdW is close kin to rev-vdW-DF2, so their agreement shows little, and RPBE has no dispersion, so it binds large fragments too weakly. A star marks what is adsorbed. Each fragment is alone in its cell on a clean face, where a film that grows is crowded and rough. Energies are electronic, with no zero-point energy unless they say so. The slab is Rh48Si48, with its lowest 48 atoms held, in a cell of 1.58 nm² by 25 Å, with a dipole correction. Its k-mesh is 2×2 shifted for structures and 2×2 shifted for energies, which are extrapolated from a Gaussian smearing of 0.2 eV. Each energy had a search for lower electronic states. rev-vdW-DF2's also tested for a magnet, and the other methods have spin only where it found one. Wavenumbers are with the slab held still, so by the reduced mass the stretch of a bond to one of its atoms is too low, by up to about half where that atom is much the lighter. Reactants and products are each at their lowest found, and apart, from runs that aren't among those timed here. Atoms count as bonded within 1.22 times the sum of their covalent radii plus 0.1 Å, and hollows of different stacking aren't told apart.", "search": "The learned potential PET-MAD began 18 scans and 40 guesses with the bonds half made, and refined the lowest, which it also tried at 24 other places. Another learned potential climbed from 32 copies of the lowest tops. DFT tried 3 of the lowest paths, and a lower one may exist. Moves between sites and conformers are taken to be faster than the step. One calculator jumped between all these structures, which is the likely cause of any warning on its trajectory's energy.", "known_errors": ["Against 15 barriers of small molecules on Ru, Rh, Ir and NiAl, derived from measurements (three are those of functionals that match molecular beams, one of them RPBE), the mean absolute error was 0.41 eV (46% of the mean size) in rev-vdW-DF2, 0.50 (55%) in r²SCAN+rVV10, 0.35 (39%) in optB88-vdW and 0.16 (18%) in RPBE. On average rev-vdW-DF2 put the 7 from the gas 0.56 eV (77%) too low, the 5 splittings on the surface 0.29 eV (31%) too low and the 3 recombinations 0.28 eV (22%) too high. In rev-vdW-DF2, 29 differences between them of over 0.2 eV (0.87 on average) were 58% off, and 86% had the right sign. So rev-vdW-DF2 missed our pass mark (0.2 eV and 25%, with differences under 50% off and 85% right in sign). RPBE met it. Trends between faces are barely tested. No measured case had a halogen, a precursor or a large ligand, or was on Mo or a silicide.", "A random 162 steps were searched again on PET-MAD alone, about three times as hard and from another seed. In rev-vdW-DF2 its top was over 0.1 eV lower (about 14% of a typical barrier) in 24, and that much higher in 11. Only 10 of the lower ones were converged saddles that lead to the products, and those were at most 0.5 eV lower.", "As a test of the program alone, VASP made r²SCAN+rVV10 single points on the same structures for 1099 steps of smaller fragments without spin. Its barriers differed from our DFT code's by a mean 0.004 eV (0.6% of their mean size), and by at most 0.03."], "outcome": "The top is a saddle that was converged on DFT's forces, with a negative curvature along its mode. DFT relaxations from its two sides gave the structures before and after it. Those could stop at 0.05 eV/Å, so either may be a shelf and no true minimum.", "top_above_the_reactants_eV": {"rev-vdW-DF2": 0.04, "r²SCAN+rVV10": 0.13, "optB88-vdW": 0.07, "RPBE": 0.08, "range": "0.09 eV, of values near zero (0.09 eV without RPBE)"}, "reaction_energy_eV": {"rev-vdW-DF2": -0.55, "r²SCAN+rVV10": -0.56, "optB88-vdW": -0.53, "RPBE": -0.77, "range": "0.24 eV, 40% of their mean size (0.03 eV without RPBE)", "signs": "agree"}, "rates": {"about": "By transition-state theory, at kT/h over the highest in free energy of the top and the two sides, with no tunnelling, diffusion or count of equivalent paths. Where two fragments meet, a constant is per site, and is to be multiplied by both coverages. The adsorbate's atoms vibrate harmonically on a rigid slab, with imaginary modes and those under 50 cm⁻¹ raised to that, which understates the entropy of what is loosely bound.", "°C": [200, 300, 400], "forward": {"rev-vdW-DF2_zero_point_change_to_the_top_eV": -0.02, "rev-vdW-DF2_prefactor_over_the_top_at_300_°C_per_s": "3.1e+12", "log10_rate_constant_per_s": {"rev-vdW-DF2": [12.3, 12.3, 12.4], "r²SCAN+rVV10": [11.3, 11.5, 11.7], "optB88-vdW": [11.9, 12.0, 12.1], "RPBE": [11.8, 11.9, 12.0], "range": [1.0, 0.8, 0.7], "range_without_RPBE": [1.0, 0.8, 0.7]}}, "backward": {"rev-vdW-DF2_zero_point_change_to_the_top_eV": -0.01, "rev-vdW-DF2_prefactor_over_the_top_at_300_°C_per_s": "1.2e+12", "log10_rate_constant_per_s": {"rev-vdW-DF2": [5.9, 7.0, 7.8], "r²SCAN+rVV10": [4.8, 6.1, 7.0], "optB88-vdW": [5.7, 6.8, 7.6], "RPBE": [3.1, 4.7, 5.8], "range": [2.8, 2.3, 2.0], "range_without_RPBE": [1.1, 0.9, 0.8]}}}, "in_rev-vdW-DF2": {"apart": {"SiCl2N(C(CH3)(NCH3))(CH3)*": "N to 1 Si; Si to 1 Rh", "SiClN(C(CH3)(NCH3))(CH3)*": "N to 1 Si; Si to 2 Rh", "Cl*": "Cl to 1 Si"}, "along_the_path": {"before": {"eV_against_the_top_on_the_structures_mesh": -0.03, "parting_Si16–Cl17_Å": 2.17, "bonded": "N to 1 Si; Si to 1 Rh"}, "top": {"eV_against_the_top_on_the_structures_mesh": 0.0, "parting_Si16–Cl17_Å": 2.33, "bonded": "N to 1 Si; Si to 2 Rh; Cl to 1 Si"}, "after": {"eV_against_the_top_on_the_structures_mesh": -0.78, "parting_Si16–Cl17_Å": 3.98, "bonded": "N to 1 Si; Si to 2 Rh; Cl to 1 Si"}}, "at_the_top": {"bonds_to_the_slab_Å": {"N5–Si(s)": [1.88], "Si16–Rh(s)": [2.27, 2.8], "Cl17–Si(s)": [2.62]}, "own_bonds_Å": {"C1–N5": 1.47, "N5–C6": 1.33, "C6–C7": 1.5, "C6–N11": 1.35, "N11–C12": 1.47, "N11–Si16": 1.83, "Si16–Cl17": 2.33, "Si16–Cl18": 2.13}, "bader_charge_e": -0.22, "bader_charges_e": {"C1": 0.31, "N5": -1.38, "C6": 1.04, "C7": 0.02, "N11": -1.41, "C12": 0.32, "Si16": 1.97, "Cl17": -0.67, "Cl18": -0.72}, "work_function_eV": {"clean": 4.84, "with_it": 3.91}, "d_band_centre_of_the_bonded_atoms_when_clean_eV": -2.06, "largest_move_of_a_slab_atom_Å": 0.2, "wavenumbers_cm-1": "25i 40 59 68 85 93 113 127 138 169 193 201 210 234 254 272 288 324 366 395 457 479 531 555 663 844 963 998 1026 1084 1090 1113 1141 1159 1345 1374 1383 1407 1417 1428 1433 1439 1452 1465 1523 2929 2937 2955 2998 3006 3009 3019 3051 3096", "structure_Å": "C1 0.00 0.00 2.64; H2 -0.58 -0.93 2.71; H3 0.85 -0.20 1.97; H4 0.39 0.29 3.62; N5 -0.79 1.10 2.05; C6 -1.67 1.74 2.81; C7 -2.26 1.10 4.04; H8 -2.17 1.76 4.91; H9 -1.79 0.14 4.26; H10 -3.33 0.93 3.86; N11 -2.08 2.98 2.48; C12 -3.29 3.52 3.11; H13 -3.13 3.75 4.18; H14 -3.58 4.45 2.60; H15 -4.12 2.81 3.00; Si16 -1.06 4.07 1.41; Cl17 0.95 3.74 2.53; Cl18 -1.33 5.93 2.43; Si(s) -0.65 1.22 0.19; Rh(s) -0.44 3.53 -0.71; Rh(s) -3.03 4.54 -0.51; Si(s) 1.87 3.86 0.08"}}, "run_times": ["a search for a fragment's poses with the learned potential PET-MAD (114 atoms): 797 s on 16 vCPUs (AMD EPYC).", "a search for a step's saddles with the learned potential PET-MAD (114 atoms): 837 s on 16 vCPUs (AMD EPYC).", "rev-vdW-DF2 search for a saddle and its ends in our DFT code, with the learned potential PET-MAD choosing the steps (114 atoms): 3,451 s on 16 vCPUs (Intel Xeon).", "rev-vdW-DF2 relaxation of a slab in our DFT code (96 atoms): 34 s on 16 vCPUs (AMD EPYC).", "rev-vdW-DF2 single point on a slab in our DFT code, with a search for lower electronic states, 3 runs (96 to 114 atoms): 30 to 398 s each on 16 vCPUs (AMD EPYC, Intel Xeon).", "r²SCAN+rVV10 single point on a slab in our DFT code, with a search for lower electronic states, 2 runs (96 to 114 atoms): 138 to 191 s each on 16 vCPUs (AMD EPYC).", "optB88-vdW single point on a slab in our DFT code, with a search for lower electronic states, 2 runs (96 to 114 atoms): 26 to 44 s each on 16 vCPUs (AMD EPYC).", "RPBE single point on a slab in our DFT code, with a search for lower electronic states, 2 runs (96 to 114 atoms): 19 to 27 s each on 16 vCPUs (AMD EPYC).", "searches for saddles and their ends with a learned potential, and not DFT (114 atoms): 25 s on one shared H100.", "rev-vdW-DF2 force constants of an adsorbate by finite differences in our DFT code, 3 runs (114 atoms): 1,108 to 1,712 s each on 16 vCPUs (AMD EPYC, Intel Xeon)."]}